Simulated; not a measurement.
{"formula": "Sb3AsS6", "space_group": "Cmc2_1", "property": "spin–orbit splittings at the band edges", "method": {"name": "r²SCAN with spin–orbit coupling", "program": "dft", "known_error": "In our tests on 11 semiconductors with no atom heavier than tellurium, r²SCAN's split-off energies were typically 5% under the measured ones (in Carrier and Wei, arXiv:cond-mat/0403409), while its gaps are usually too narrow, and its spin splittings have had only one test against measurement (Sakano et al., arXiv:1205.3005)."}, "notes": ["The bands, and so the gap, were made self-consistent with spin–orbit coupling, with no atom moved.", "Coordinates of k are in the reciprocal axes of the conventional cell.", "The remaining notes are on the crystal's structure and ground state.", "The gap in r²SCAN+rVV10 is typically 20 to 30% too narrow, by our tests."], "caution": "The crystal's structure or ground state is in some doubt; see the notes after the results.", "structure": {"cell": {"a": 10.45, "b": 15.54, "c": 6.658}, "sites": [["Sb", "4a", 0, 0.1093, 0], ["Sb", "8b", 0.1907, 0.3799, 0.103], ["As", "4a", 0, 0.3273, 0.529], ["S", "4a", 0, 0.2544, 0.8337], ["S", "4a", 0, 0.4619, 0.2236], ["S", "8b", 0.1625, 0.2635, 0.3622], ["S", "8b", 0.17, 0.029, 0.8213]], "relaxed_in": "r²SCAN+rVV10", "starting_structure": "a calculated one from the Alexandria database"}, "values": {"r²SCAN_gap_without_the_coupling_eV": 1.67, "r²SCAN_gap_with_the_coupling_eV": 1.62, "valence_top_at": "near k = (0, 1, 0.08)", "conduction_bottom_at": "near k = (0, 0.67, 0)", "valence_spin_splitting_meV": 0, "conduction_spin_splitting_meV": 56, "conduction_spin_splitting_coefficient_α_eV_Å": 0.25}, "ground_state": {"method": "r²SCAN+rVV10", "program": "dft", "energy_above_hull_meV_per_atom": 102, "magnetic_order": "none"}, "notes_on_the_results": {"notes": ["Without the coupling, neither edge is a threefold level that lies clear of the other bands, so no split-off energy is given.", "Spins at the valence edge: the band's two branches lie within 1 meV of each other. The edge lies 0.079 Å⁻¹ from the zone-boundary point k = (0, 1, 0), where time reversal makes them meet, and 3.7 meV higher than the band there. That is more than the splitting, so the edge has been moved by something else, and no linear coefficient describes it. Close to that point the band's branches part by 2αk, with α of 0.14 eV Å along [0 1 0] and next to nothing across it, which doesn't count as the edge's.", "Spins at the conduction edge: the band's two branches lie 56 meV apart. The edge lies 0.135 Å⁻¹ from the zone-boundary point k = (0, 1, 0), where time reversal makes them meet, and 23 meV lower than the band there. Near that point they part by 2αk, with a linear coefficient α of 0.25 eV Å along [0 1 0], 0.11 along [1 0 0], and next to nothing at right angles to both. The spins circle round the point at right angles to k, in Rashba's pattern. Their component along any one axis makes up at most 85% of their squared length, with each direction of k weighted by its splitting squared. Rashba's pattern makes up 85% of the spins' squared length, with the same weights.", "The remaining notes are on the crystal's structure and ground state.", "The crystal's relaxation moved far from the starting structure.", "Another structure of this formula, one from the Materials Project in space group Pmc2_1, whose strongest bonds, judged by their lengths, form chains, lies 82 meV per atom below the crystal."]}, "run_times": {"this_property": ["r²SCAN single point, 2 runs (20 atoms): 14 s (24 k-points) and 36 s (72 k-points) on 4 vCPUs (AMD EPYC).", "r²SCAN single point with band energies (20 atoms, 24 k-points, bands at 35 k-points): 13 s on 16 vCPUs (AMD EPYC).", "r²SCAN single point with band energies, 2 runs (20 atoms, 24 k-points): 20 s (bands at 7 k-points) and 21 s (bands at 4 k-points) on 4 vCPUs (AMD EPYC).", "r²SCAN+SOC single point with band energies (20 atoms, 24 k-points, with a search for the band edges over many further k-points): 86 s on 16 vCPUs (AMD EPYC).", "Together these used 32 vCPU-minutes."]}}